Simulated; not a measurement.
{"material": "amorphous Hf₀.₇Si₀.₃O₂ on 4H-SiC", "family": "amorphous insulators on GaN and silicon carbide", "design": {"channel": "4H-SiC", "host": "Hf", "guest": "Si", "share": 0.3, "nitrogen": 0}, "what": "one periodic stack of amorphous Hf₀.₇Si₀.₃O₂ and 4H-SiC(0001), with two interfaces", "formula": "Hf23C120H24O78Si130", "method": "Quenched from the melt with the learned potential PET-MAD, and partly relaxed in r²SCAN with the channel's inner planes held. The barriers use this stack's line-up, HSE06 edges for the channel, and dielectric-dependent PBE0 edges for the vibrating glass. The channel is two mirrored halves, whose backs are capped with hydrogen and face each other across a gap.", "check_against_measurements": {"summary": "Barriers for holes were compared with 18 photoemission values from three groups, mostly of simple oxides on GaN. A change of insulator within one group's values was 0.63 eV off, against 1.03 eV for predicting no change, but among the metal oxides alone it was hardly better than predicting no change. Barriers for electrons failed the same check (1.6 eV off, no better than no change), and oxynitrides, the interface's own dipole and the other properties are unchecked.", "properties": {"barrier for holes": {"bar": "missed, with an error in a change of 0.63 eV, where 0.5 was allowed and predicting no change gives 1.03", "least_change_taken_as_resolved": "0.65 eV"}}, "failed": {"barrier for electrons": "an error in a change of 1.63 eV, against a bar of 0.50 and 1.60 for predicting no change"}}, "known_limit": "Against 12 measured cases on GaN and SiC, ten of this method's conduction edges were within about 0.8 eV, as often high as low. MgO's was about 3 eV too low, and that of an oxide of Al and Ti 1.5 eV too high. So a change in the barrier for electrons between insulators was no better than predicting none.", "caveats": ["By our own rule, a cell is partly crystallised if its cations' strongest Bragg peak is over half a perfect crystal's. Glassy ones have 0.15 to 0.4 of it, and some lie between.", "The hybrid's gaps of these glasses can miss those of real films by about 2 eV either way. Silica's is 9.9 eV against a measured 8.9 (Afanas'ev and Stesmans, 2000), and MgO's barriers on GaN are 2.3 eV for holes and 0.1 for electrons, against a measured 1.2 and 2.8 (Supardan and colleagues, 2019)."], "against_photoemission": "This very pair wasn't compared. In the check's HfO₂ on 4H-SiC, the insulator's conduction edge over the channel's valence edge is 0.23 eV above one group's measured value, and the barrier for holes is 0.57 eV above one group's measured value. This design may miss by another amount.", "quench_ps": 13.8, "partly_crystallised": false, "strongest_bragg_peak_of_the_cations": 0.29, "barriers_ev": {"electrons": 1.501, "holes": 2.263}, "r2scan_gap_at_one_k_point_ev": 3.071, "largest_force_left_ev_angstrom": 0.107, "structure_from_learned_potential": {"lattice_angstrom": [[9.228, 5.328, 0.0], [-9.228, 5.328, 0.0], [0.0, 0.0, 45.343]], "sites_fractional": [["Si", 0.9921, 0.4985, 0.6047], ["Si", 0.1627, 0.8307, 0.6048], ["Si", 0.9987, 0.0024, 0.6058], ["Si", 0.1633, 0.335, 0.6034], ["Si", 0.3338, 0.6678, 0.6018], ["Si", 0.3397, 0.1649, 0.6067], ["Si", 0.4964, 0.5002, 0.6034], ["Si", 0.6639, 0.8347, 0.6041], ["Si", 0.4971, 0.9983, 0.6024], ["Si", 0.6641, 0.3387, 0.6046], ["Si", 0.8295, 0.6688, 0.6056], ["Si", 0.8305, 0.1709, 0.6057], ["C", 0.1634, 0.6641, 0.5909], ["C", 0.3298, 0.9975, 0.5906], ["C", 0.1697, 0.1675, 0.5927], ["C", 0.3311, 0.5003, 0.5895], ["C", 0.4994, 0.8337, 0.5887], ["C", 0.4972, 0.3333, 0.5906], ["C", 0.6647, 0.6686, 0.5908], ["C", 0.8318, 0.0028, 0.5918], ["C", 0.6635, 0.1693, 0.591], ["C", 0.83, 0.5032, 0.5902], ["C", 0.9972, 0.8345, 0.5914], ["C", 0.9961, 0.3339, 0.5903], ["Si", 0.1657, 0.6659, 0.5489], ["Si", 0.3323, 0.9998, 0.5489], ["Si", 0.1677, 0.1664, 0.5497], ["Si", 0.3329, 0.5, 0.5483], ["Si", 0.5002, 0.8333, 0.5479], ["Si", 0.4993, 0.3328, 0.549], ["Si", 0.6668, 0.6672, 0.549], ["Si", 0.8331, 0.0006, 0.5494], ["Si", 0.6665, 0.1676, 0.5491], ["Si", 0.8326, 0.5006, 0.5489], ["Si", 0.9992, 0.8335, 0.5494], ["Si", 0.9989, 0.3334, 0.5489], ["C", 0.1667, 0.5, 0.5351], ["C", 0.3333, 0.8333, 0.5351], ["C", 0.1667, 1.0, 0.5351], ["C", 0.3333, 0.3333, 0.5351], ["C", 0.5, 0.6667, 0.5351], ["C", 0.5, 0.1667, 0.5351], ["C", 0.6667, 0.5, 0.5351], ["C", 0.8333, 0.8333, 0.5351], ["C", 0.6667, 1.0, 0.5351], ["C", 0.8333, 0.3333, 0.5351], ["C", 0.0, 0.6667, 0.5351], ["C", 0.0, 0.1667, 0.5351], ["Si", 0.1667, 0.5, 0.4933], ["Si", 0.3333, 0.8333, 0.4933], ["Si", 0.1667, 1.0, 0.4933], ["Si", 0.3333, 0.3333, 0.4933], ["Si", 0.5, 0.6667, 0.4933], ["Si", 0.5, 0.1667, 0.4933], ["Si", 0.6667, 0.5, 0.4933], ["Si", 0.8333, 0.8333, 0.4933], ["Si", 0.6667, 1.0, 0.4933], ["Si", 0.8333, 0.3333, 0.4933], ["Si", 0.0, 0.6667, 0.4933], ["Si", 0.0, 0.1667, 0.4933], ["C", 0.1667, 0.6667, 0.4794], ["C", 0.3333, 0.0, 0.4794], ["C", 0.1667, 0.1667, 0.4794], ["C", 0.3333, 0.5, 0.4794], ["C", 0.5, 0.8333, 0.4794], ["C", 0.5, 0.3333, 0.4794], ["C", 0.6667, 0.6667, 0.4794], ["C", 0.8333, 0.0, 0.4794], ["C", 0.6667, 0.1667, 0.4794], ["C", 0.8333, 0.5, 0.4794], ["C", 0.0, 0.8333, 0.4794], ["C", 0.0, 0.3333, 0.4794], ["Si", 0.1667, 0.6667, 0.4378], ["Si", 0.3333, 0.0, 0.4378], ["Si", 0.1667, 0.1667, 0.4378], ["Si", 0.3333, 0.5, 0.4378], ["Si", 0.5, 0.8333, 0.4378], ["Si", 0.5, 0.3333, 0.4378], ["Si", 0.6667, 0.6667, 0.4378], ["Si", 0.8333, 0.0, 0.4378], ["Si", 0.6667, 0.1667, 0.4378], ["Si", 0.8333, 0.5, 0.4378], ["Si", 0.0, 0.8333, 0.4378], ["Si", 0.0, 0.3333, 0.4378], ["C", 1.0, 0.5, 0.424], ["C", 0.1667, 0.8333, 0.424], ["C", 0.0, 0.0, 0.424], ["C", 0.1667, 0.3333, 0.424], ["C", 0.3333, 0.6667, 0.424], ["C", 0.3333, 0.1667, 0.424], ["C", 0.5, 0.5, 0.424], ["C", 0.6667, 0.8333, 0.424], ["C", 0.5, 1.0, 0.424], ["C", 0.6667, 0.3333, 0.424], ["C", 0.8333, 0.6667, 0.424], ["C", 0.8333, 0.1667, 0.424], ["Si", 1.0, 0.5, 0.3823], ["Si", 0.1667, 0.8333, 0.3823], ["Si", 0.0, 0.0, 0.3823], ["Si", 0.1667, 0.3333, 0.3823], ["Si", 0.3333, 0.6667, 0.3823], ["Si", 0.3333, 0.1667, 0.3823], ["Si", 0.5, 0.5, 0.3823], ["Si", 0.6667, 0.8333, 0.3823], ["Si", 0.5, 1.0, 0.3823], ["Si", 0.6667, 0.3333, 0.3823], ["Si", 0.8333, 0.6667, 0.3823], ["Si", 0.8333, 0.1667, 0.3823], ["C", 0.1667, 0.6667, 0.3684], ["C", 0.3333, 0.0, 0.3684], ["C", 0.1667, 0.1667, 0.3684], ["C", 0.3333, 0.5, 0.3684], ["C", 0.5, 0.8333, 0.3684], ["C", 0.5, 0.3333, 0.3684], ["C", 0.6667, 0.6667, 0.3684], ["C", 0.8333, 0.0, 0.3684], ["C", 0.6667, 0.1667, 0.3684], ["C", 0.8333, 0.5, 0.3684], ["C", 0.0, 0.8333, 0.3684], ["C", 0.0, 0.3333, 0.3684], ["H", 0.1667, 0.6667, 0.3448], ["H", 0.3333, 0.0, 0.3448], ["H", 0.1667, 0.1667, 0.3448], ["H", 0.3333, 0.5, 0.3448], ["H", 0.5, 0.8333, 0.3448], ["H", 0.5, 0.3333, 0.3448], ["H", 0.6667, 0.6667, 0.3448], ["H", 0.8333, 0.0, 0.3448], ["H", 0.6667, 0.1667, 0.3448], ["H", 0.8333, 0.5, 0.3448], ["H", 0.0, 0.8333, 0.3448], ["H", 0.0, 0.3333, 0.3448], ["Si", 0.0006, 0.5021, 0.0002], ["Si", 0.1649, 0.8329, 0.0004], ["Si", 0.0002, 0.0036, 0.9997], ["Si", 0.1679, 0.3361, 0.0004], ["Si", 0.3348, 0.6709, 1.0], ["Si", 0.3301, 0.1685, 0.0007], ["Si", 0.5022, 0.5016, 0.9994], ["Si", 0.6667, 0.8359, 0.0007], ["Si", 0.4981, 0.0019, 0.0006], ["Si", 0.6655, 0.3356, 0.0005], ["Si", 0.8302, 0.6648, 0.9998], ["Si", 0.8324, 0.171, 0.9982], ["C", 0.1674, 0.6685, 0.0141], ["C", 0.3311, 0.0011, 0.0139], ["C", 0.1656, 0.1685, 0.0146], ["C", 0.3357, 0.5036, 0.0129], ["C", 0.4999, 0.8364, 0.0143], ["C", 0.498, 0.3339, 0.0141], ["C", 0.6664, 0.6683, 0.014], ["C", 0.8337, 0.0044, 0.013], ["C", 0.6659, 0.1684, 0.013], ["C", 0.8334, 0.5007, 0.0143], ["C", 0.9978, 0.8336, 0.0126], ["C", 0.9993, 0.3343, 0.0133], ["Si", 0.1669, 0.667, 0.0556], ["Si", 0.3329, 0.0001, 0.0556], ["Si", 0.1664, 0.167, 0.0557], ["Si", 0.3341, 0.5008, 0.0552], ["Si", 0.4998, 0.8337, 0.0557], ["Si", 0.4995, 0.3335, 0.0556], ["Si", 0.6665, 0.6667, 0.0555], ["Si", 0.8337, 0.0013, 0.0551], ["Si", 0.6669, 0.167, 0.0553], ["Si", 0.8334, 0.5002, 0.0556], ["Si", 0.9993, 0.8332, 0.0551], ["Si", 0.9994, 0.333, 0.0552], ["C", 0.1667, 0.5, 0.0693], ["C", 0.3333, 0.8333, 0.0693], ["C", 0.1667, 1.0, 0.0693], ["C", 0.3333, 0.3333, 0.0693], ["C", 0.5, 0.6667, 0.0693], ["C", 0.5, 0.1667, 0.0693], ["C", 0.6667, 0.5, 0.0693], ["C", 0.8333, 0.8333, 0.0693], ["C", 0.6667, 1.0, 0.0693], ["C", 0.8333, 0.3333, 0.0693], ["C", 0.0, 0.6667, 0.0693], ["C", 0.0, 0.1667, 0.0693], ["Si", 0.1667, 0.5, 0.1111], ["Si", 0.3333, 0.8333, 0.1111], ["Si", 0.1667, 1.0, 0.1111], ["Si", 0.3333, 0.3333, 0.1111], ["Si", 0.5, 0.6667, 0.1111], ["Si", 0.5, 0.1667, 0.1111], ["Si", 0.6667, 0.5, 0.1111], ["Si", 0.8333, 0.8333, 0.1111], ["Si", 0.6667, 1.0, 0.1111], ["Si", 0.8333, 0.3333, 0.1111], ["Si", 0.0, 0.6667, 0.1111], ["Si", 0.0, 0.1667, 0.1111], ["C", 0.1667, 0.6667, 0.125], ["C", 0.3333, 0.0, 0.125], ["C", 0.1667, 0.1667, 0.125], ["C", 0.3333, 0.5, 0.125], ["C", 0.5, 0.8333, 0.125], ["C", 0.5, 0.3333, 0.125], ["C", 0.6667, 0.6667, 0.125], ["C", 0.8333, 0.0, 0.125], ["C", 0.6667, 0.1667, 0.125], ["C", 0.8333, 0.5, 0.125], ["C", 0.0, 0.8333, 0.125], ["C", 0.0, 0.3333, 0.125], ["Si", 0.1667, 0.6667, 0.1666], ["Si", 0.3333, 0.0, 0.1666], ["Si", 0.1667, 0.1667, 0.1666], ["Si", 0.3333, 0.5, 0.1666], ["Si", 0.5, 0.8333, 0.1666], ["Si", 0.5, 0.3333, 0.1666], ["Si", 0.6667, 0.6667, 0.1666], ["Si", 0.8333, 0.0, 0.1666], ["Si", 0.6667, 0.1667, 0.1666], ["Si", 0.8333, 0.5, 0.1666], ["Si", 0.0, 0.8333, 0.1666], ["Si", 0.0, 0.3333, 0.1666], ["C", 1.0, 0.5, 0.1804], ["C", 0.1667, 0.8333, 0.1804], ["C", 0.0, 0.0, 0.1804], ["C", 0.1667, 0.3333, 0.1804], ["C", 0.3333, 0.6667, 0.1804], ["C", 0.3333, 0.1667, 0.1804], ["C", 0.5, 0.5, 0.1804], ["C", 0.6667, 0.8333, 0.1804], ["C", 0.5, 1.0, 0.1804], ["C", 0.6667, 0.3333, 0.1804], ["C", 0.8333, 0.6667, 0.1804], ["C", 0.8333, 0.1667, 0.1804], ["Si", 1.0, 0.5, 0.2221], ["Si", 0.1667, 0.8333, 0.2221], ["Si", 0.0, 0.0, 0.2221], ["Si", 0.1667, 0.3333, 0.2221], ["Si", 0.3333, 0.6667, 0.2221], ["Si", 0.3333, 0.1667, 0.2221], ["Si", 0.5, 0.5, 0.2221], ["Si", 0.6667, 0.8333, 0.2221], ["Si", 0.5, 1.0, 0.2221], ["Si", 0.6667, 0.3333, 0.2221], ["Si", 0.8333, 0.6667, 0.2221], ["Si", 0.8333, 0.1667, 0.2221], ["C", 0.1667, 0.6667, 0.236], ["C", 0.3333, 0.0, 0.236], ["C", 0.1667, 0.1667, 0.236], ["C", 0.3333, 0.5, 0.236], ["C", 0.5, 0.8333, 0.236], ["C", 0.5, 0.3333, 0.236], ["C", 0.6667, 0.6667, 0.236], ["C", 0.8333, 0.0, 0.236], ["C", 0.6667, 0.1667, 0.236], ["C", 0.8333, 0.5, 0.236], ["C", 0.0, 0.8333, 0.236], ["C", 0.0, 0.3333, 0.236], ["H", 0.1667, 0.6667, 0.2596], ["H", 0.3333, 0.0, 0.2596], ["H", 0.1667, 0.1667, 0.2596], ["H", 0.3333, 0.5, 0.2596], ["H", 0.5, 0.8333, 0.2596], ["H", 0.5, 0.3333, 0.2596], ["H", 0.6667, 0.6667, 0.2596], ["H", 0.8333, 0.0, 0.2596], ["H", 0.6667, 0.1667, 0.2596], ["H", 0.8333, 0.5, 0.2596], ["H", 0.0, 0.8333, 0.2596], ["H", 0.0, 0.3333, 0.2596], ["O", 0.1736, 0.3337, 0.9646], ["O", 0.5089, 0.6836, 0.9093], ["O", 0.6627, 0.3523, 0.6408], ["O", 0.9108, 0.0554, 0.6947], ["Si", 0.8221, 0.176, 0.9259], ["O", 0.4924, 0.5017, 0.6391], ["O", 0.352, 0.9448, 0.7495], ["O", 0.6076, 0.7768, 0.8331], ["Hf", 0.1253, 0.1776, 0.9366], ["Si", 0.4978, 0.8384, 0.6532], ["Si", 0.3302, 0.189, 0.8909], ["O", 0.4755, 0.367, 0.8111], ["O", 0.1884, 0.4, 0.7105], ["Hf", 0.5931, 0.4637, 0.7761], ["Hf", 0.1172, 0.5431, 0.7257], ["O", 0.6766, 0.4843, 0.9146], ["O", 0.8105, 0.5121, 0.6848], ["O", 0.4524, 0.5533, 0.691], ["Si", 0.7939, 0.334, 0.8279], ["O", 0.1973, 0.2578, 0.8179], ["O", 0.9933, 0.0082, 0.6414], ["O", 0.6581, 0.8382, 0.965], ["O", 0.3507, 0.6392, 0.8537], ["O", 0.6515, 0.2488, 0.8486], ["Hf", 0.7853, 0.343, 0.748], ["O", 0.1864, 0.5122, 0.9103], ["O", 0.088, 0.8062, 0.7686], ["O", 0.0124, 0.5122, 0.9646], ["O", 0.9644, 0.1727, 0.9149], ["O", 0.4875, 0.9994, 0.9638], ["O", 0.8085, 0.6399, 0.9638], ["O", 0.0005, 0.4902, 0.7644], ["Hf", 0.8382, 0.5362, 0.8852], ["O", 0.0787, 0.7098, 0.7145], ["O", 0.1225, 0.737, 0.8187], ["O", 0.8183, 0.5793, 0.7511], ["O", 0.64, 0.8345, 0.6407], ["O", 0.9038, 0.3633, 0.7107], ["O", 0.6191, 0.8766, 0.7339], ["Hf", 0.3028, 0.2947, 0.7179], ["O", 0.7064, 0.6724, 0.7074], ["O", 0.4776, 0.3211, 0.6893], ["Hf", 0.1531, 0.9216, 0.7296], ["Hf", 0.9599, 0.62, 0.7931], ["O", 0.1882, 0.1792, 0.6818], ["O", 0.8263, 0.1832, 0.9619], ["O", 0.3388, 0.1904, 0.8563], ["Si", 0.7875, 0.7062, 0.7393], ["O", 0.5244, 0.4979, 0.9632], ["O", 0.3397, 0.6845, 0.9636], ["O", 0.7796, 0.6314, 0.8052], ["Si", 0.6676, 0.4952, 0.9495], ["O", 0.9456, 0.1543, 0.767], ["O", 0.7022, 0.1321, 0.7389], ["Hf", 0.636, 0.5294, 0.672], ["O", 0.3722, 0.1518, 0.6421], ["O", 0.4905, 0.9725, 0.6383], ["O", 0.1999, 0.1213, 0.7412], ["Hf", 0.1485, 0.6428, 0.9344], ["O", 0.0095, 0.0178, 0.9638], ["Hf", 0.2778, 0.8906, 0.7939], ["Si", 0.3292, 0.224, 0.8212], ["O", 0.4739, 0.8382, 0.6877], ["O", 0.4248, 0.4499, 0.7497], ["O", 0.3375, 0.8405, 0.918], ["O", 0.4199, 0.8382, 0.8089], ["O", 0.6634, 0.3517, 0.9645], ["O", 0.3151, 0.3256, 0.9023], ["Hf", 0.2641, 0.4953, 0.6692], ["O", 0.4576, 0.156, 0.9039], ["O", 0.5904, 0.3204, 0.748], ["O", 0.8768, 0.2419, 0.8261], ["O", 0.8208, 0.6681, 0.6421], ["O", 0.0375, 0.8922, 0.6883], ["Hf", 0.7845, 0.772, 0.8339], ["O", 0.5967, 0.1625, 0.6842], ["O", 0.3599, 0.6824, 0.6391], ["O", 0.1706, 0.8323, 0.9634], ["Hf", 0.4916, 0.6555, 0.7308], ["O", 0.0111, 0.648, 0.9069], ["Si", 0.0331, 0.0369, 0.6762], ["O", 0.5148, 0.932, 0.862], ["Hf", 0.8331, 0.024, 0.7346], ["O", 0.9089, 0.8757, 0.7415], ["O", 0.9662, 0.4958, 0.6406], ["O", 0.7622, 0.3737, 0.7945], ["Hf", 0.6019, 0.1178, 0.8822], ["O", 0.3168, 0.1574, 0.9641], ["Hf", 0.5177, 0.8298, 0.9362], ["Si", 0.4676, 0.7954, 0.8392], ["O", 0.8284, 0.1918, 0.6412], ["O", 0.1621, 0.3528, 0.6388], ["Hf", 0.0144, 0.6845, 0.6711], ["O", 0.9275, 0.9708, 0.8238], ["O", 0.6705, 0.0239, 0.9158], ["O", 0.8911, 0.4914, 0.8431], ["O", 0.1513, 0.5872, 0.6803], ["Hf", 0.3238, 0.9992, 0.939], ["Hf", 0.3474, 0.5318, 0.8891], ["Hf", 0.5072, 0.9916, 0.7195], ["O", 0.7904, 0.2817, 0.9043], ["Hf", 0.8061, 0.3251, 0.6693], ["O", 0.1512, 0.8133, 0.6402], ["Hf", 0.9906, 0.1616, 0.8085], ["Si", 0.4422, 0.1629, 0.6749], ["O", 0.3423, 0.0288, 0.6977], ["O", 0.6512, 0.6772, 0.7614], ["O", 0.3051, 0.0789, 0.8054], ["O", 0.1982, 0.0572, 0.9102], ["O", 0.3174, 0.6619, 0.7407], ["O", 0.8131, 0.6919, 0.8697]]}, "structure_after_r2scan": {"lattice_angstrom": [[9.228, 5.328, 0.0], [-9.228, 5.328, 0.0], [0.0, 0.0, 45.343]], "sites_fractional": [["Si", 0.9951, 0.4973, 0.6043], ["Si", 0.1644, 0.8292, 0.6046], ["Si", 0.0011, 0.0002, 0.6056], ["Si", 0.1649, 0.3327, 0.6036], ["Si", 0.3356, 0.6668, 0.6015], ["Si", 0.3418, 0.1633, 0.6065], ["Si", 0.4973, 0.4984, 0.6036], ["Si", 0.6663, 0.8339, 0.6038], ["Si", 0.4982, 0.997, 0.6022], ["Si", 0.6663, 0.337, 0.6047], ["Si", 0.831, 0.667, 0.6054], ["Si", 0.8326, 0.1689, 0.6053], ["C", 0.1655, 0.6633, 0.5907], ["C", 0.3311, 0.9963, 0.5905], ["C", 0.1712, 0.1659, 0.5926], ["C", 0.3322, 0.4988, 0.5896], ["C", 0.5012, 0.833, 0.5885], ["C", 0.4992, 0.3324, 0.5908], ["C", 0.6655, 0.6667, 0.5909], ["C", 0.8343, 0.0014, 0.5917], ["C", 0.665, 0.1677, 0.5911], ["C", 0.8321, 0.5016, 0.5903], ["C", 0.9987, 0.8329, 0.5913], ["C", 0.9982, 0.3325, 0.5903], ["Si", 0.166, 0.6656, 0.5488], ["Si", 0.3324, 0.9995, 0.5489], ["Si", 0.1681, 0.1662, 0.5498], ["Si", 0.3331, 0.4996, 0.5483], ["Si", 0.5004, 0.8332, 0.5478], ["Si", 0.4996, 0.3327, 0.5491], ["Si", 0.6668, 0.6668, 0.549], ["Si", 0.8336, 0.0004, 0.5494], ["Si", 0.6666, 0.1673, 0.5491], ["Si", 0.8329, 0.5003, 0.549], ["Si", 0.9994, 0.8331, 0.5494], ["Si", 0.9993, 0.3332, 0.5489], ["C", 0.1667, 0.5, 0.5351], ["C", 0.3333, 0.8333, 0.5351], ["C", 0.1667, 1.0, 0.5351], ["C", 0.3333, 0.3333, 0.5351], ["C", 0.5, 0.6667, 0.5351], ["C", 0.5, 0.1667, 0.5351], ["C", 0.6667, 0.5, 0.5351], ["C", 0.8333, 0.8333, 0.5351], ["C", 0.6667, 1.0, 0.5351], ["C", 0.8333, 0.3333, 0.5351], ["C", 0.0, 0.6667, 0.5351], ["C", 0.0, 0.1667, 0.5351], ["Si", 0.1667, 0.5, 0.4933], ["Si", 0.3333, 0.8333, 0.4933], ["Si", 0.1667, 1.0, 0.4933], ["Si", 0.3333, 0.3333, 0.4933], ["Si", 0.5, 0.6667, 0.4933], ["Si", 0.5, 0.1667, 0.4933], ["Si", 0.6667, 0.5, 0.4933], ["Si", 0.8333, 0.8333, 0.4933], ["Si", 0.6667, 1.0, 0.4933], ["Si", 0.8333, 0.3333, 0.4933], ["Si", 0.0, 0.6667, 0.4933], ["Si", 0.0, 0.1667, 0.4933], ["C", 0.1667, 0.6667, 0.4794], ["C", 0.3333, 0.0, 0.4794], ["C", 0.1667, 0.1667, 0.4794], ["C", 0.3333, 0.5, 0.4794], ["C", 0.5, 0.8333, 0.4794], ["C", 0.5, 0.3333, 0.4794], ["C", 0.6667, 0.6667, 0.4794], ["C", 0.8333, 0.0, 0.4794], ["C", 0.6667, 0.1667, 0.4794], ["C", 0.8333, 0.5, 0.4794], ["C", 0.0, 0.8333, 0.4794], ["C", 0.0, 0.3333, 0.4794], ["Si", 0.1667, 0.6667, 0.4378], ["Si", 0.3333, 0.0, 0.4378], ["Si", 0.1667, 0.1667, 0.4378], ["Si", 0.3333, 0.5, 0.4378], ["Si", 0.5, 0.8333, 0.4378], ["Si", 0.5, 0.3333, 0.4378], ["Si", 0.6667, 0.6667, 0.4378], ["Si", 0.8333, 0.0, 0.4378], ["Si", 0.6667, 0.1667, 0.4378], ["Si", 0.8333, 0.5, 0.4378], ["Si", 0.0, 0.8333, 0.4378], ["Si", 0.0, 0.3333, 0.4378], ["C", 1.0, 0.5, 0.424], ["C", 0.1667, 0.8333, 0.424], ["C", 0.0, 0.0, 0.424], ["C", 0.1667, 0.3333, 0.424], ["C", 0.3333, 0.6667, 0.424], ["C", 0.3333, 0.1667, 0.424], ["C", 0.5, 0.5, 0.424], ["C", 0.6667, 0.8333, 0.424], ["C", 0.5, 1.0, 0.424], ["C", 0.6667, 0.3333, 0.424], ["C", 0.8333, 0.6667, 0.424], ["C", 0.8333, 0.1667, 0.424], ["Si", 1.0, 0.5, 0.3823], ["Si", 0.1667, 0.8333, 0.3823], ["Si", 0.0, 0.0, 0.3823], ["Si", 0.1667, 0.3333, 0.3823], ["Si", 0.3333, 0.6667, 0.3823], ["Si", 0.3333, 0.1667, 0.3823], ["Si", 0.5, 0.5, 0.3823], ["Si", 0.6667, 0.8333, 0.3823], ["Si", 0.5, 1.0, 0.3823], ["Si", 0.6667, 0.3333, 0.3823], ["Si", 0.8333, 0.6667, 0.3823], ["Si", 0.8333, 0.1667, 0.3823], ["C", 0.1667, 0.6667, 0.3684], ["C", 0.3333, 0.0, 0.3684], ["C", 0.1667, 0.1667, 0.3684], ["C", 0.3333, 0.5, 0.3684], ["C", 0.5, 0.8333, 0.3684], ["C", 0.5, 0.3333, 0.3684], ["C", 0.6667, 0.6667, 0.3684], ["C", 0.8333, 0.0, 0.3684], ["C", 0.6667, 0.1667, 0.3684], ["C", 0.8333, 0.5, 0.3684], ["C", 0.0, 0.8333, 0.3684], ["C", 0.0, 0.3333, 0.3684], ["H", 0.1667, 0.6667, 0.3448], ["H", 0.3333, 0.0, 0.3448], ["H", 0.1667, 0.1667, 0.3448], ["H", 0.3333, 0.5, 0.3448], ["H", 0.5, 0.8333, 0.3448], ["H", 0.5, 0.3333, 0.3448], ["H", 0.6667, 0.6667, 0.3448], ["H", 0.8333, 0.0, 0.3448], ["H", 0.6667, 0.1667, 0.3448], ["H", 0.8333, 0.5, 0.3448], ["H", 0.0, 0.8333, 0.3448], ["H", 0.0, 0.3333, 0.3448], ["Si", 0.0014, 0.5001, 0.0003], ["Si", 0.1657, 0.8309, 0.0004], ["Si", 0.0007, 0.0016, 0.9997], ["Si", 0.1685, 0.3339, 0.0003], ["Si", 0.336, 0.6688, 0.0004], ["Si", 0.3311, 0.1664, 0.0006], ["Si", 0.5029, 0.4998, 0.9996], ["Si", 0.6676, 0.8338, 0.0009], ["Si", 0.5, 0.0005, 0.0006], ["Si", 0.6666, 0.3344, 0.0006], ["Si", 0.8308, 0.6632, 0.9999], ["Si", 0.8334, 0.1691, 0.9984], ["C", 0.1681, 0.6669, 0.0142], ["C", 0.3324, 0.9995, 0.0138], ["C", 0.1665, 0.1668, 0.0145], ["C", 0.3361, 0.5014, 0.013], ["C", 0.501, 0.835, 0.0144], ["C", 0.4986, 0.3321, 0.0141], ["C", 0.6671, 0.6669, 0.0142], ["C", 0.8344, 0.0027, 0.0131], ["C", 0.6672, 0.1675, 0.0131], ["C", 0.8345, 0.4995, 0.0143], ["C", 0.9986, 0.8321, 0.0126], ["C", 0.0002, 0.3326, 0.0133], ["Si", 0.167, 0.6668, 0.0556], ["Si", 0.333, 0.9998, 0.0556], ["Si", 0.1665, 0.1667, 0.0557], ["Si", 0.3342, 0.5003, 0.0552], ["Si", 0.4999, 0.8336, 0.0557], ["Si", 0.4994, 0.333, 0.0555], ["Si", 0.6666, 0.6664, 0.0555], ["Si", 0.8338, 0.001, 0.0551], ["Si", 0.667, 0.1668, 0.0552], ["Si", 0.8336, 0.4999, 0.0555], ["Si", 0.9994, 0.8328, 0.0551], ["Si", 0.9996, 0.3327, 0.0552], ["C", 0.1667, 0.5, 0.0693], ["C", 0.3333, 0.8333, 0.0693], ["C", 0.1667, 1.0, 0.0693], ["C", 0.3333, 0.3333, 0.0693], ["C", 0.5, 0.6667, 0.0693], ["C", 0.5, 0.1667, 0.0693], ["C", 0.6667, 0.5, 0.0693], ["C", 0.8333, 0.8333, 0.0693], ["C", 0.6667, 1.0, 0.0693], ["C", 0.8333, 0.3333, 0.0693], ["C", 0.0, 0.6667, 0.0693], ["C", 0.0, 0.1667, 0.0693], ["Si", 0.1667, 0.5, 0.1111], ["Si", 0.3333, 0.8333, 0.1111], ["Si", 0.1667, 1.0, 0.1111], ["Si", 0.3333, 0.3333, 0.1111], ["Si", 0.5, 0.6667, 0.1111], ["Si", 0.5, 0.1667, 0.1111], ["Si", 0.6667, 0.5, 0.1111], ["Si", 0.8333, 0.8333, 0.1111], ["Si", 0.6667, 1.0, 0.1111], ["Si", 0.8333, 0.3333, 0.1111], ["Si", 0.0, 0.6667, 0.1111], ["Si", 0.0, 0.1667, 0.1111], ["C", 0.1667, 0.6667, 0.125], ["C", 0.3333, 0.0, 0.125], ["C", 0.1667, 0.1667, 0.125], ["C", 0.3333, 0.5, 0.125], ["C", 0.5, 0.8333, 0.125], ["C", 0.5, 0.3333, 0.125], ["C", 0.6667, 0.6667, 0.125], ["C", 0.8333, 0.0, 0.125], ["C", 0.6667, 0.1667, 0.125], ["C", 0.8333, 0.5, 0.125], ["C", 0.0, 0.8333, 0.125], ["C", 0.0, 0.3333, 0.125], ["Si", 0.1667, 0.6667, 0.1666], ["Si", 0.3333, 0.0, 0.1666], ["Si", 0.1667, 0.1667, 0.1666], ["Si", 0.3333, 0.5, 0.1666], ["Si", 0.5, 0.8333, 0.1666], ["Si", 0.5, 0.3333, 0.1666], ["Si", 0.6667, 0.6667, 0.1666], ["Si", 0.8333, 0.0, 0.1666], ["Si", 0.6667, 0.1667, 0.1666], ["Si", 0.8333, 0.5, 0.1666], ["Si", 0.0, 0.8333, 0.1666], ["Si", 0.0, 0.3333, 0.1666], ["C", 1.0, 0.5, 0.1804], ["C", 0.1667, 0.8333, 0.1804], ["C", 0.0, 0.0, 0.1804], ["C", 0.1667, 0.3333, 0.1804], ["C", 0.3333, 0.6667, 0.1804], ["C", 0.3333, 0.1667, 0.1804], ["C", 0.5, 0.5, 0.1804], ["C", 0.6667, 0.8333, 0.1804], ["C", 0.5, 1.0, 0.1804], ["C", 0.6667, 0.3333, 0.1804], ["C", 0.8333, 0.6667, 0.1804], ["C", 0.8333, 0.1667, 0.1804], ["Si", 1.0, 0.5, 0.2221], ["Si", 0.1667, 0.8333, 0.2221], ["Si", 0.0, 0.0, 0.2221], ["Si", 0.1667, 0.3333, 0.2221], ["Si", 0.3333, 0.6667, 0.2221], ["Si", 0.3333, 0.1667, 0.2221], ["Si", 0.5, 0.5, 0.2221], ["Si", 0.6667, 0.8333, 0.2221], ["Si", 0.5, 1.0, 0.2221], ["Si", 0.6667, 0.3333, 0.2221], ["Si", 0.8333, 0.6667, 0.2221], ["Si", 0.8333, 0.1667, 0.2221], ["C", 0.1667, 0.6667, 0.236], ["C", 0.3333, 0.0, 0.236], ["C", 0.1667, 0.1667, 0.236], ["C", 0.3333, 0.5, 0.236], ["C", 0.5, 0.8333, 0.236], ["C", 0.5, 0.3333, 0.236], ["C", 0.6667, 0.6667, 0.236], ["C", 0.8333, 0.0, 0.236], ["C", 0.6667, 0.1667, 0.236], ["C", 0.8333, 0.5, 0.236], ["C", 0.0, 0.8333, 0.236], ["C", 0.0, 0.3333, 0.236], ["H", 0.1667, 0.6667, 0.2596], ["H", 0.3333, 0.0, 0.2596], ["H", 0.1667, 0.1667, 0.2596], ["H", 0.3333, 0.5, 0.2596], ["H", 0.5, 0.8333, 0.2596], ["H", 0.5, 0.3333, 0.2596], ["H", 0.6667, 0.6667, 0.2596], ["H", 0.8333, 0.0, 0.2596], ["H", 0.6667, 0.1667, 0.2596], ["H", 0.8333, 0.5, 0.2596], ["H", 0.0, 0.8333, 0.2596], ["H", 0.0, 0.3333, 0.2596], ["O", 0.1758, 0.3289, 0.9645], ["O", 0.5108, 0.6728, 0.9101], ["O", 0.6681, 0.3515, 0.6411], ["O", 0.9202, 0.045, 0.6946], ["Si", 0.8256, 0.1694, 0.9263], ["O", 0.49, 0.4976, 0.6396], ["O", 0.3657, 0.9339, 0.7489], ["O", 0.6216, 0.7623, 0.8342], ["Hf", 0.1312, 0.1721, 0.937], ["Si", 0.5021, 0.8374, 0.6525], ["Si", 0.3343, 0.1792, 0.8908], ["O", 0.4976, 0.3486, 0.8111], ["O", 0.2037, 0.3928, 0.7093], ["Hf", 0.6097, 0.4503, 0.7759], ["Hf", 0.1343, 0.5361, 0.7242], ["O", 0.678, 0.4836, 0.9148], ["O", 0.8217, 0.5103, 0.6846], ["O", 0.4683, 0.5519, 0.6914], ["Si", 0.8161, 0.32, 0.8296], ["O", 0.2184, 0.2424, 0.8127], ["O", 0.9983, 0.0006, 0.6413], ["O", 0.6593, 0.8337, 0.9653], ["O", 0.3605, 0.6215, 0.8532], ["O", 0.6633, 0.2083, 0.8454], ["Hf", 0.8074, 0.3289, 0.7489], ["O", 0.1917, 0.5063, 0.9105], ["O", 0.1033, 0.7985, 0.7687], ["O", 0.0148, 0.5086, 0.9647], ["O", 0.9698, 0.1689, 0.9157], ["O", 0.491, 0.9968, 0.9638], ["O", 0.8089, 0.638, 0.9639], ["O", 0.0217, 0.4833, 0.763], ["Hf", 0.8459, 0.5369, 0.8871], ["O", 0.0962, 0.7048, 0.7141], ["O", 0.142, 0.7123, 0.8171], ["O", 0.8317, 0.5668, 0.751], ["O", 0.6449, 0.8356, 0.6403], ["O", 0.9172, 0.3606, 0.7098], ["O", 0.6283, 0.8646, 0.7334], ["Hf", 0.3115, 0.2831, 0.7174], ["O", 0.7179, 0.6619, 0.7084], ["O", 0.4874, 0.3157, 0.6892], ["Hf", 0.1652, 0.9131, 0.7296], ["Hf", 0.9775, 0.6089, 0.7916], ["O", 0.1975, 0.1685, 0.6816], ["O", 0.8273, 0.179, 0.9621], ["O", 0.3422, 0.1847, 0.8561], ["Si", 0.801, 0.6949, 0.7398], ["O", 0.525, 0.496, 0.9634], ["O", 0.3427, 0.6809, 0.964], ["O", 0.7966, 0.6163, 0.8055], ["Si", 0.668, 0.4937, 0.9498], ["O", 0.949, 0.1479, 0.7662], ["O", 0.7186, 0.1217, 0.7361], ["Hf", 0.6457, 0.5261, 0.6713], ["O", 0.3791, 0.1504, 0.6418], ["O", 0.4913, 0.9704, 0.6381], ["O", 0.2093, 0.1123, 0.7414], ["Hf", 0.1551, 0.6369, 0.935], ["O", 0.0114, 0.0141, 0.9638], ["Hf", 0.2963, 0.8742, 0.7932], ["Si", 0.3466, 0.2084, 0.8203], ["O", 0.4807, 0.8357, 0.6871], ["O", 0.4435, 0.4352, 0.7492], ["O", 0.3412, 0.8346, 0.9185], ["O", 0.4404, 0.828, 0.8094], ["O", 0.664, 0.3502, 0.9645], ["O", 0.3219, 0.3167, 0.9029], ["Hf", 0.2828, 0.4917, 0.6679], ["O", 0.4619, 0.1454, 0.9027], ["O", 0.6114, 0.3034, 0.7499], ["O", 0.9175, 0.2466, 0.828], ["O", 0.8212, 0.6641, 0.6419], ["O", 0.0473, 0.8841, 0.6884], ["Hf", 0.8008, 0.7633, 0.8326], ["O", 0.6062, 0.1586, 0.6833], ["O", 0.3653, 0.6812, 0.6387], ["O", 0.1734, 0.8286, 0.9635], ["Hf", 0.5061, 0.6435, 0.7319], ["O", 0.0195, 0.6487, 0.9082], ["Si", 0.0418, 0.0271, 0.6758], ["O", 0.5198, 0.909, 0.8641], ["Hf", 0.8417, 0.0098, 0.7342], ["O", 0.9218, 0.8649, 0.742], ["O", 0.9728, 0.4933, 0.6405], ["O", 0.7967, 0.3654, 0.7957], ["Hf", 0.606, 0.1014, 0.8821], ["O", 0.317, 0.1523, 0.964], ["Hf", 0.5208, 0.8223, 0.9361], ["Si", 0.4805, 0.7795, 0.84], ["O", 0.8319, 0.1877, 0.6409], ["O", 0.1658, 0.3473, 0.6391], ["Hf", 0.026, 0.6781, 0.6711], ["O", 0.9416, 0.9619, 0.8212], ["O", 0.6775, 0.0145, 0.9161], ["O", 0.8878, 0.4683, 0.8483], ["O", 0.1656, 0.5804, 0.6792], ["Hf", 0.3269, 0.9929, 0.9393], ["Hf", 0.3517, 0.5205, 0.8898], ["Hf", 0.5203, 0.9871, 0.7185], ["O", 0.7896, 0.2715, 0.9046], ["Hf", 0.8148, 0.3223, 0.6689], ["O", 0.1555, 0.811, 0.64], ["Hf", 0.0105, 0.1548, 0.8068], ["Si", 0.4514, 0.1583, 0.6742], ["O", 0.3541, 0.0262, 0.6977], ["O", 0.667, 0.6672, 0.7626], ["O", 0.3259, 0.0595, 0.8071], ["O", 0.2012, 0.0489, 0.9098], ["O", 0.3304, 0.6476, 0.7416], ["O", 0.8328, 0.6951, 0.8693]]}, "definitions": "The barrier for holes is the channel's valence edge less the insulator's, and that for electrons is the insulator's conduction edge less the channel's. By our own rule, the glass's valence edge passes over one filled level for every 20 anions, which in oxides usually puts it 0.2 to 0.7 eV under the highest, and with nitrogen can put it further. Its conduction edge passes over up to as many empty levels that are spread over fewer than ten atoms.", "run_times": ["r²SCAN and HSE06 on the channel's crystal (8 atoms): 8 s on 16 vCPUs (Intel Xeon).", "melt, quench and vibrations of the glass with PET-MAD, 6 runs (102 atoms): 1,969 to 2,621 s each on 4 vCPUs (AMD EPYC).", "r²SCAN relaxation of the glass in the DFT code, 6 runs (102 atoms): 174 to 953 s each on 16 vCPUs (AMD EPYC, Intel Xeon).", "levels of the glass in the DFT code, once with HSE06 and twice with dielectric-dependent PBE0, 6 runs (102 atoms): 341 to 704 s each on 16 vCPUs (AMD EPYC, Intel Xeon).", "melt and quench of the insulator on the channel with PET-MAD, 10 runs (279 atoms): 894 to 1,581 s each on 16 vCPUs (AMD EPYC, Intel Xeon).", "r²SCAN relaxation of the stack in the DFT code, 10 runs (375 atoms): 176 to 565 s each on 16 vCPUs (AMD EPYC, Intel Xeon)."]}